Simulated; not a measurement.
{"property": "capture of carriers at a defect's level", "host": "α-Al₂O₃", "formula": "Al2O3", "space_group": "R-3c", "defect": "Mg on a site of Al next to a vacancy of Al", "symbol": "Mg_Al–v_Al", "level": "(+1/0)", "series": ["Capture at the levels of Mg_Al–v_Al in α-Al₂O₃", "Capture at the (+1/0) level of Mg_Al in α-Al₂O₃, alone and with a neighbouring defect", "Capture at the (+1/0) level of v_Al in α-Al₂O₃, alone and with a neighbouring defect"], "method": "Every value is calculated by DFT, and not measured, in our plane-wave PAW DFT code. Each is under its method's name: the screened hybrid HSE06; DD-r²SCAN, which is r²SCAN with a share of 1/ε∞ = 0.322 of unscreened exact exchange; the middle-range hybrid HISS; or plain r²SCAN, whose gap is too narrow. The cell has 190 sites, on r²SCAN's lattice, with one mean-value k-point and smooth cutoffs centred on 510 eV (HSE06 and HISS) and 540 eV (DD-r²SCAN and r²SCAN). Each charge's start came from a search of many sites, shapes and spins in r²SCAN and HSE06, on an earlier build. HSE06 relaxed those starts. To find two states that a downhill path joins, one charge's structure is then given the other charge and relaxed. Each method relaxed both states at those spins, and followed each along the line through the minima, with closed shells kept unpolarised. Lower electronic states were searched for at both minima's structures, and not at the other points. The points take a looser SCF tolerance than the default, which moved a test's energy by under 0.2 meV. Where the carrier leaves its orbital on the defect, the difference of the two curves is extended as a straight line. Levels have Kumagai and Oba's correction (Phys. Rev. B 89, 195205), and count from that method's own band edges. The ions beyond the cell are added, as a second vibration that a point charge displaces, to the relaxation energies, Huang–Rhys factors, light, barriers and cross-sections. Cross-sections follow Alkauskas, Yan and Van de Walle (Phys. Rev. B 90, 075202), on each method's anharmonic curves. All take HSE06's electron–phonon coupling with the bands within 26 meV of the edge, uncorrected for the cell's charge, and a point charge's Sommerfeld factor at HSE06's harmonic mean mass. That analysis is by our own code. There is no spin–orbit coupling, dispersion term, vibrational entropy or narrowing of the gap by vibrations.", "lab_check": {"result": "This kind missed most of the marks that were set before it was compared with measurements. Only its levels passed. The figures are HSE06's, mostly for Si, Ge and GaN, and no gate oxide or silicon nitride was checked.", "levels": "Passed in HSE06 and DD-r²SCAN, and missed in the other two. 55 of 57 were found, and missed by 0.13 eV on average (10% of the gap), and by up to 0.67. DD-r²SCAN's missed by 0.13, HISS's by 0.18 and r²SCAN's by 0.28. Differences within a host missed by 0.14 eV, which is 90% of their mean size, though those over 0.2 eV had the right sign in 93% of pairs. The only three in oxides (Ga₂O₃ and ZnO) were all about 0.4 eV too shallow (34 to 71% of their depth). HSE06's gaps of GaN and AlN are 8% too narrow, and the other hybrids' 5 to 16% too wide. Oxides' gaps may be further off.", "relaxation_energies": "Missed. 20 were too large by 0.17 eV on average (53% of the measured mean), as an offset and not a factor, and the other hybrids' were larger still. In GaN about 0.07 eV of that comes from how the measured ones are defined. Changes within a host were good to 28%, and those over 0.1 eV had the right sign in 96% of pairs. Ten phonon energies were 37% too low, largely as they leave out the ions beyond the cell.", "light": "Missed. All 16 energies were too low, by 0.45 eV on average (17%; DD-r²SCAN's missed by 12% and HISS's by 11%) and by up to 1.3 in ZnO, though changes over 0.2 eV within a host all had the right sign. Ten widths in GaN were within 11% on average, but their order was unreliable.", "cross_sections": "Missed badly. 30 of 44 got a value. The 16 that release under three times their relaxation energy were off by a median factor of 10, and by up to 10⁵. The other 14 were off by a median factor of about 6,000, and by up to 10¹⁰ or more, nearly all too low, as were all 7 at attractive centres.", "barriers": "Missed. The cross-sections' own had a value for only 11, which missed by 0.02 eV on average, or as much as their size. Of the 16 classical barriers on the curves, 8 were under 0.1 eV, and the rest were 0.12 to 2.3 eV. So a high barrier or a small cross-section here doesn't show that the real capture is slow."}, "known_error": "A random sample, of 69 levels of 25 defects, was repeated in HSE06 in a cell about twice as large, at one k-point. In gaps over 2 eV the levels moved by 0.3% of the gap on average, the relaxation energies by 1.5% of their mean and the barriers by 5% of theirs. In narrower gaps those were 1.3%, 7% and 27%, the last mostly in a few cases. Cross-sections typically moved under twofold, but at worst by over 10⁵ (in Ge). By the later, fuller set of those repeats, about one in nine distances between the minima, and one in seven Huang–Rhys factors, moved by 10% or more. Searching 26 crossings in all coordinates changed their barriers by about 20% of their mean, and lowered 5 by over 0.1 eV. In a small cell, VASP's HSE06 repeated 172 sums of the two relaxation energies to 0.3% of their mean in the wider gaps, and to 0.5% in the narrower. In one more it ended in another electronic state, and was 55% higher. A barrier that rests on an extended curve is rough. Searching 61 defects again, with three times the random moves, found a lower state at 7 of their 183 stable charges (4%).", "definitions": "Q is the mass-weighted distance along the straight line from the higher charge's minimum (x = 0) to the lower's (x = 1). A charge's relaxation energy is its energy at the other's structure above its own minimum. Its phonon energy is from the cell's curvature along Q about that minimum, and its Huang–Rhys factor counts the phonons in its relaxation. A barrier on the curves is the least classical energy at which the two states meet, with the carrier at its band's edge. Tunnelling or a crossing off the line can make a real activation energy far lower, and a repulsive centre's field adds to it. Marcus's is (released − λ)²/4λ, for the mean relaxation energy λ, where the two are within twofold. A capture is inverted if it releases more than the final charge's relaxation energy. Light's energies are vertical ones, between the level and that band's edge. They're given where they lie in the gap and both charges keep the carrier on the defect, and don't show that it glows. A width is at half height, for a Gaussian. It takes one vibration along the line for all those in the cell, and so is narrower than they would give wherever soft and stiff ones both take part. A cross-section is for direct capture by many phonons alone, into one final structure, and is the coefficient over √(3kT/m), with the density-of-states mass. It leaves out capture through excited or hydrogen-like states, other vibrations, Auger capture and light, so a real one can be far larger. The carrier is taken to be in its band, though many oxides trap holes by themselves. A host's atom between the sites, with an empty site beside it, has sometimes just swung aside by about 1 Å, with its bonds whole. A small v is a vacancy.", "notes_with_values_in_HSE06_unless_they_name_another_method": ["Some of these results are doubtful; see the notes after them."], "band_gap_eV": {"HSE06": 8.11, "DD-r²SCAN": 10.15, "HISS": 9.45, "r²SCAN": 7.15}, "level_above_valence_band_eV": {"HSE06": 1.1, "DD-r²SCAN": 2.15, "HISS": 1.6, "r²SCAN": 0.46}, "distance_between_the_minima_u½Å": {"HSE06": 1.55, "DD-r²SCAN": 1.62, "HISS": 1.62, "r²SCAN": 1.32}, "longest_move_of_an_atom_Å": {"HSE06": 0.14, "DD-r²SCAN": 0.16, "HISS": 0.16, "r²SCAN": 0.1}, "part_of_each_relaxation_energy_from_ions_beyond_the_cell_eV": 0.39, "states": [{"charge": 1, "net_spin_μB": 3, "structure_in_HSE06": "One Mg lies on a 6-fold site of Al, with 5 O at 1.89 to 2.10 Å. A 6-fold site of Al is empty, 3.64 Å from the Mg. Of the host's other atoms, these have drawn together: O–O from 2.73 to 1.48 Å.", "relaxation_is_a_rough_one_from_an_extended_curve_in": "r²SCAN", "relaxation_energy_eV": {"HSE06": 1.19, "DD-r²SCAN": 1.55, "HISS": 1.54, "r²SCAN": 0.77}, "phonon_energy_meV": {"HSE06": 57, "DD-r²SCAN": 61, "HISS": 61, "r²SCAN": 48}, "Huang_Rhys_factor": {"HSE06": 18.0, "DD-r²SCAN": 23.0, "HISS": 22.0, "r²SCAN": 11.0}}, {"charge": 0, "net_spin_μB": 2, "structure_in_HSE06": "One Mg lies on a 6-fold site of Al, with 5 O at 1.90 to 2.08 Å. A 6-fold site of Al is empty, 3.61 Å from the Mg. Of the host's other atoms, these have drawn together: O–O from 2.73 to 1.48 Å.", "relaxation_energy_eV": {"HSE06": 1.28, "DD-r²SCAN": 1.68, "HISS": 1.68, "r²SCAN": 0.83}, "phonon_energy_meV": {"HSE06": 63, "DD-r²SCAN": 67, "HISS": 67, "r²SCAN": 56}, "Huang_Rhys_factor": {"HSE06": 18.0, "DD-r²SCAN": 23.0, "HISS": 23.0, "r²SCAN": 11.0}}], "electron_capture": {"reaction": "Mg_Al–v_Al(+1) + e⁻ → Mg_Al–v_Al(0)", "centre": "attractive", "energy_released_eV": {"HSE06": 7.02, "DD-r²SCAN": 8.0, "HISS": 7.85, "r²SCAN": 6.7}, "barrier_rests_on_an_extended_curve_in": "HSE06, DD-r²SCAN, HISS and r²SCAN", "barrier_on_the_curves_eV": {"HSE06": "over 2.5", "DD-r²SCAN": "over 2.5", "HISS": "over 2.5", "r²SCAN": "over 2.5"}, "Marcus's_barrier_eV": {"HSE06": "over 2.5", "DD-r²SCAN": "over 2.5", "HISS": "over 2.5", "r²SCAN": "over 2.5"}, "emitted_light_eV": {"HSE06": 5.74, "DD-r²SCAN": 6.32, "HISS": 6.16, "r²SCAN": 5.86}, "its_width_at_0_K_eV": {"DD-r²SCAN": 0.82, "HISS": 0.82}, "absorbed_light_that_frees_the_carrier_eV": {"DD-r²SCAN": 9.55, "HISS": 9.38}, "doubts_on_the_cross_section": "In HSE06 the capture releases over three times its relaxation energy, where one vibration gives far too little, and other routes usually take over. An attractive centre often captures much faster through its hydrogen-like states.", "direct_multiphonon_cross_section_at_300_K_cm²": {"HSE06": "under 1e-24", "DD-r²SCAN": "under 1e-24", "HISS": "under 1e-24", "r²SCAN": "under 1e-24"}, "in_HSE06": {"coupling_eV_per_u½Å": 0.012, "coupling_taken_at": "Mg_Al–v_Al(0)", "Sommerfeld_factor_at_300_K": 10.0}}, "hole_capture": {"reaction": "Mg_Al–v_Al(0) + h⁺ → Mg_Al–v_Al(+1)", "centre": "neutral", "energy_released_eV": {"HSE06": 1.1, "DD-r²SCAN": 2.15, "HISS": 1.6, "r²SCAN": 0.46}, "barrier_rests_on_an_extended_curve_in": "DD-r²SCAN and r²SCAN", "barrier_on_the_curves_eV": {"HSE06": 0.0, "DD-r²SCAN": 0.07, "HISS": 0.0, "r²SCAN": 0.04}, "Marcus's_barrier_eV": {"HSE06": 0.0, "DD-r²SCAN": 0.04, "HISS": 0.0, "r²SCAN": 0.04}, "emitted_light_eV": {"DD-r²SCAN": 0.6, "HISS": 0.06}, "absorbed_light_that_frees_the_carrier_eV": {"HSE06": 2.38, "DD-r²SCAN": 3.83, "HISS": 3.28, "r²SCAN": 1.29}, "doubts_on_the_cross_section": "The coupling was taken at a minimum beyond the stretch over which the curves follow one orbital, so it may be another orbital's.", "direct_multiphonon_cross_section_at_300_K_cm²": {"HSE06": 9.5e-15, "DD-r²SCAN": 2.3e-15, "HISS": 8.8e-15, "r²SCAN": 3.1e-15}, "its_range_among_the_hybrids_in_decades": 0.6, "in_HSE06": {"coupling_eV_per_u½Å": 0.038, "coupling_taken_at": "Mg_Al–v_Al(+1)", "Sommerfeld_factor_at_300_K": 1.0, "coefficient_at_300_K_cm³_per_s": 7.6e-08, "cross_section_cm²": {"150 K": 1.4e-14, "450 K": 7.2e-15}, "its_activation_energy_near_300_K_eV": -0.02}}, "agreement_between_methods": {"the_level_lies": {"in the gap's lower half": "HSE06, DD-r²SCAN, HISS and r²SCAN"}, "the_lower_barrier_on_the_curves_is": {"the hole's": "HSE06, DD-r²SCAN, HISS and r²SCAN"}, "the_electron's_capture_is": {"inverted": "HSE06, DD-r²SCAN, HISS and r²SCAN"}, "the_hole's_capture_is": {"not inverted": "HSE06 and r²SCAN", "inverted": "DD-r²SCAN and HISS"}, "range_of_λ_among_the_hybrids_as_percent_of_its_mean": 26}, "atoms_in_HSE06": {"orbital_that_takes_the_carrier": "By Löwdin's projections at x = 0.5 and one k-point, which can make like atoms differ, it has 61% on O11 (mostly p) and 14% on O12 (mostly p), and 4% on the half of the atoms that is furthest from the defect.", "shortest_distances_between_a_vacancy's_neighbours_Å": ["O–O 1.48 → 1.48 (2.73 in the perfect crystal)", "O–O 2.54 → 2.57 (2.62 in the perfect crystal)", "O–O 2.62 → 2.61 (2.53 in the perfect crystal)", "O–O 2.68 → 2.65 (2.53 in the perfect crystal)", "O–O 2.70 → 2.68 (2.62 in the perfect crystal)", "O–O 2.71 → 2.70 (2.87 in the perfect crystal)"], "columns": "atom | place at x = 0, in Å from the defect's middle | move to x = 1, in Å | moments at x = 0 and 1, in μB | Bader charges likewise", "nearest_atoms": ["Mg1 | 1.22 -0.68 1.16 | 0.00 0.00 -0.03 | 0.00 0.00 | 1.74 1.74", "O1 | -0.81 -0.71 -0.97 | -0.04 -0.07 0.05 | 0.06 0.04 | -0.78 -0.80", "O2 | -1.69 -0.77 -2.15 | -0.02 -0.03 0.03 | 0.00 0.00 | -0.95 -0.95", "O3 | 2.96 -0.81 1.89 | -0.01 0.00 0.00 | 0.00 0.00 | -1.72 -1.72", "O4 | 0.12 -2.13 1.81 | 0.00 0.00 -0.01 | 0.00 0.00 | -1.71 -1.71", "O5 | 0.36 0.91 1.83 | 0.00 0.00 0.00 | 0.02 0.02 | -1.71 -1.71", "O6 | -1.92 1.94 -2.59 | -0.05 0.02 0.02 | 0.04 0.02 | -1.67 -1.69", "O7 | 1.82 -1.94 -0.36 | 0.00 0.02 -0.01 | 0.00 0.00 | -1.72 -1.71", "O8 | -0.40 2.37 -0.30 | 0.00 0.01 0.01 | 0.72 0.72 | -1.06 -1.06", "O9 | -3.09 0.55 -0.25 | -0.01 -0.01 0.00 | 0.73 0.73 | -1.04 -1.05", "O10 | 1.79 0.59 -0.42 | 0.03 0.01 0.02 | 0.02 0.00 | -1.70 -1.72", "O11 | 0.42 0.66 -2.73 | -0.07 0.04 0.07 | 0.70 0.01 | -1.08 -1.70", "Al1 | -1.18 0.78 -3.81 | 0.06 0.00 0.11 | 0.01 0.00 | 2.59 2.59", "Al2 | 1.17 -0.72 -1.66 | -0.06 0.10 -0.06 | 0.01 0.00 | 2.59 2.59", "Al3 | -1.31 -2.12 0.51 | -0.01 0.00 -0.02 | 0.00 0.00 | 2.58 2.58", "Al4 | 1.25 2.18 -3.39 | -0.04 -0.10 0.03 | 0.01 0.00 | 2.59 2.58", "O12 | 1.88 0.79 -4.63 | 0.06 0.02 -0.09 | 0.15 0.00 | -1.61 -1.73", "Al5 | 1.14 2.07 -6.02 | 0.03 -0.01 0.03 | 0.00 0.00 | 2.59 2.59"]}, "curves_in_HSE06": {"columns": "x | Q in u½Å | the cell's energy in eV above its own minimum, of Mg_Al–v_Al(+1) | of Mg_Al–v_Al(0). Brackets mark a point that the curve leaves out, as one charge's electrons are changing their state there or before it, and a dash one that wasn't obtained.", "points": ["-1.64 | -2.55 | 2.602 | –", "-1.21 | -1.88 | 1.402 | –", "-0.80 | -1.23 | 0.603 | –", "-0.39 | -0.61 | 0.146 | (1.219)", "0.00 | 0.00 | 0.000 | (0.886)", "0.25 | 0.39 | 0.057 | 0.590", "0.50 | 0.77 | 0.223 | 0.278", "0.75 | 1.16 | 0.481 | 0.071", "1.00 | 1.55 | 0.790 | 0.000", "1.35 | 2.09 | (1.231) | 0.146", "1.71 | 2.65 | – | 0.608", "2.07 | 3.21 | – | 1.408", "2.44 | 3.78 | – | 2.610"]}, "host_crystal": {"primitive_cell_Å": ["-4.7596 0.0000 0.0000", "2.3798 -4.1219 0.0000", "-2.3798 1.3740 4.3321"], "supercell_matrix": [[-2, -3, -1], [0, 2, -1], [3, 0, -1]], "nearest_image_Å": 12.7, "means_over_directions_in_r²SCAN": {"optical_permittivity": 3.1, "static_permittivity": 10.1, "mean_longitudinal_optical_phonon_meV": 108}, "masses_of_one_band_and_valley_in_HSE06": {"electron": {"density_of_states": 0.38, "harmonic_mean": 0.38}, "hole": {"density_of_states": 2.1, "harmonic_mean": 0.9}}}, "notes_on_the_results": {"notes_with_values_in_HSE06_unless_they_name_another_method": ["The search for starts, in HSE06 or r²SCAN, met a state well under its own lowest Mg_Al–v_Al(+1), at this charge or another, in which the host had rearranged further or another defect had formed. That state wasn't taken as a start.", "In the search for starts Mg_Al–v_Al(+1) had another spin within 0.1 eV, so its spin is undecided.", "The search for starts, in HSE06 or r²SCAN, met a state well under its own lowest Mg_Al–v_Al(0), at this charge or another, in which the host had rearranged further or another defect had formed. That state wasn't taken as a start.", "In HSE06 and r²SCAN the carrier changes its orbital on the defect between the minima. The curves keep to one orbital, so barriers beyond that change are less sure."]}, "run_times": ["HSE06 relaxation and search for lower electronic states in our DFT code, 3 runs (189 atoms): 24 to 52 s each on one H100.", "HSE06 in our DFT code: both charges' relaxations, the points of both curves, and the searches for lower electronic states (189 atoms): 215 s on one H100.", "HSE06 relaxation of the perfect supercell, and band edges in the primitive cell, in our DFT code (190 atoms): 22 s on one H200.", "HSE06 electron–phonon couplings with the band edges in our DFT code (189 atoms): 140 s on one H100.", "DD-r²SCAN in our DFT code: both charges' relaxations, the points of both curves, and the searches for lower electronic states (189 atoms): 242 s on one H100.", "DD-r²SCAN relaxation of the perfect supercell, and band edges in the primitive cell, in our DFT code (190 atoms): 14 s on one H200.", "HISS in our DFT code: both charges' relaxations, the points of both curves, and the searches for lower electronic states (189 atoms): 249 s on one H100.", "HISS relaxation of the perfect supercell, and band edges in the primitive cell, in our DFT code (190 atoms): 28 s on one H200.", "r²SCAN in our DFT code: both charges' relaxations, the points of both curves, and the searches for lower electronic states (189 atoms): 749 s on 32 vCPUs (Intel Xeon 6975P-C).", "r²SCAN relaxation of the perfect supercell, and band edges in the primitive cell, in our DFT code (190 atoms): 12 s on 32 vCPUs (AMD EPYC)."]}